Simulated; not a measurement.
{"formula": "Sr2ZnSbS5", "space_group": "Cmc2_1", "property": "orbital make-up of the electronic states", "method": {"name": "r²SCAN, with Löwdin's projections of the states", "program": "our DFT code", "known_error": "In our tests on 61 crystals, our DFT code and VASP agreed within 0.05 eV on a centre and 1 point on a share nine times in ten, but another choice of orbitals often changes a share by 10 to 60% of itself, and typically moves a centre by 0.1 eV, or by 0.3 for an early metal's d and 0.7 for a metal's p."}, "notes": ["Our DFT code projects the states on free atoms' orbitals, made orthogonal by Löwdin's method, and our own script averages over energy, so counts and shares are approximate.", "A shell's centre is the mean energy of the middle 80% of its filled states, over all its element's atoms, and its marks are the means around their 10% and 90% points. Its count includes its share of the bonds, so a formally empty shell has one too.", "In our tests against measurement (in arXiv:1505.05245 and arXiv:2007.11150), r²SCAN put the d states of Zn and Cd 1.6 to 3.2 eV too high.", "Energies are from the Fermi level, and states are counted down to −17 eV. A shell may have gaps between its marks, so its centre is a mean and needn't be a level. Weight in a distant band can pull a mark far out, and the centre too.", "Densities of states are of both spins, and are converged to about 5%, except beside narrow peaks and in dips. Those at the Fermi level are averaged over about 0.1 eV, so beside a steep edge they take in its tail.", "The rest of the states lies in shells that aren't named, such as most elements' outer s, or in no orbital, as between the atoms. Most metals' empty p shells aren't projected on, so their neighbours' counts and shares take in part of that weight.", "The empty d shell of Sr is projected on for the shares, and not for the counts.", "The d shell of Sr is wide enough to take in part of the neighbours' states, so its weight at the Fermi level can be too high.", "These states are calculated without spin–orbit coupling, which would split Sb 5p."], "values": {"filled_shells": {"Zn 3d": {"electrons_per_atom": 10.0, "centre_eV": -6.53, "lower_mark_eV": -6.7, "upper_mark_eV": -6.0}, "Sb 5s": {"electrons_per_atom": 1.7, "centre_eV": -9.21, "lower_mark_eV": -14.1, "upper_mark_eV": -1.6}, "Sb 5p": {"electrons_per_atom": 2.4, "centre_eV": null, "lower_mark_eV": null, "upper_mark_eV": -3.2}, "S 3p": {"electrons_per_atom": 5.0, "centre_eV": -2.52, "lower_mark_eV": -5.0, "upper_mark_eV": -1.2}}, "states_at_the_fermi_level_per_eV_per_atom": 0.36, "mean_states_per_eV_per_atom_in_ranges_from_the_fermi_level": {"−1.5 to 0 eV": 0.43, "−0.3 to 0 eV": 0.31, "0 to 0.3 eV": 0.3, "0 to 1.5 eV": 0.074}, "shares_at_the_fermi_level_percent": {"S 3p": 66, "Sb 5s": 22, "Sr 4d": 5, "Sb 5p": 2, "the rest": 5}, "states_at_the_fermi_level_per_eV_per_atom_of_its_element": {"Sr 4d": 0.083, "Zn 3d": 0.011, "Sb 5s": 0.73, "Sb 5p": 0.049, "S 3p": 0.43}}, "structure": {"cell": {"a": 3.976, "b": 17.379, "c": 12.298}, "sites": [["Sr", "4a", 0, 0.0992, 0], ["Sr", "4a", 0, 0.1239, 0.3673], ["Zn", "4a", 0, 0.4406, 0.2334], ["Sb", "4a", 0, 0.2174, 0.6526], ["S", "4a", 0, 0.0606, 0.6325], ["S", "4a", 0, 0.2745, 1.0063], ["S", "4a", 0, 0.3003, 0.2958], ["S", "4a", 0, 0.3611, 0.6769], ["S", "4a", 0, 0.5003, 0.3964]], "relaxed_in": "r²SCAN", "starting_structure": "a calculated one from the Alexandria database"}, "ground_state": {"method": "r²SCAN", "program": "our DFT code", "energy_above_hull_meV_per_atom": 84, "magnetic_order": "none"}, "notes_on_the_results": {"notes": ["Part of Sb 5p lies far down, among the s bands, which pull its lower mark down to −12.9 eV, and can pull its centre too, which comes out at −5.80 eV, so neither is given as a value.", "Within 1.5 eV of the Fermi level the density of states, per eV and atom and averaged over about 0.1 eV, is highest (1.22) at −1.45 eV. It stays above half of that from −2.83 to −1.12 eV, which reaches beyond those 1.5 eV. Unaveraged, it is under 0.002, as in a gap or a very light band, from about +0.62 to +1.67 eV."]}, "run_times": {"this_property": ["Our DFT code, r²SCAN single point with density of states, 2 runs (18 atoms, 243 k-points, 1,734-point k-mesh for the density of states): 2.1 min each on 16 vCPUs (AMD EPYC).", "Of these, the runs added for the analysis of the shells (methods run: r²SCAN) used 34 vCPU-minutes.", "Of these, the runs added for the analysis of the Fermi level (methods run: r²SCAN) used 34 vCPU-minutes.", "A calculation may also rest on runs that weren't added for it."]}}